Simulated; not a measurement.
{"formula": "Ba3Co2RuO9", "space_group": "Cm", "property": "altermagnetism and spin splitting", "method": {"name": "r²SCAN+U (U = 2.3 eV on Co)", "program": "dft", "known_error": "Its classing of a given order agreed with a second analysis for all 137 antiferromagnets in our tests, so it is as sure as the calculated order and structure."}, "notes": ["The remaining notes are on the crystal's structure and ground state.", "r²SCAN+U can choose the wrong magnetic order, or give one to a crystal that really has none.", "With a U, an order of the d orbitals can distort a crystal far more than it really does."], "caution": "The crystal's structure or ground state is in some doubt; see the notes after the results.", "values": {"is_altermagnet": false, "largest_spin_moment_within_a_sphere_μB": 1.43}, "structure": {"cell": {"a": 9.864, "b": 5.681, "c": 7.787, "beta": 114.71}, "sites": [["Ba", "2a", 0, 0, 0], ["Ba", "2a", 0.2104, 0, 0.6295], ["Ba", "2a", 0.4349, 0, 0.2996], ["Co", "2a", 0.7212, 0, 0.1603], ["Co", "2a", 0.8366, 0, 0.5038], ["Ru", "2a", 0.5985, 0, 0.7969], ["O", "2a", 0.5134, 0, 0.9864], ["O", "2a", 0.7202, 0, 0.6573], ["O", "2a", 0.9253, 0, 0.3304], ["O", "4b", 0.2055, 0.2819, 0.3276], ["O", "4b", 0.2375, 0.279, 0.9891], ["O", "4b", 0.4702, 0.2518, 0.6581]], "relaxed_in": "r²SCAN+U (U = 2.3 eV on Co)", "starting_structure": "a guess, made by putting other elements into another crystal's structure, and relaxing or resizing it with learned potentials"}, "ground_state": {"method": "r²SCAN+U", "program": "dft", "energy_above_hull_meV_per_atom": 10, "magnetic_order": "antiferromagnetic"}, "notes_on_the_results": {"notes": ["In the calculated order, spins are opposed in all of the Co1–Ru pairs at 2.57 Å. An element's sites are numbered as they come in the structure. The real crystal's pattern can be another.", "It isn't an altermagnet, since a translation takes one spin's atoms to the other's, which makes the two spins' bands the same at every k-point. None of the orders that were searched is one.", "The remaining notes are on the crystal's structure and ground state.", "The crystal's structure is within 0.1 Å of space group R3m.", "The crystal's relaxation began in space group R3m with 15 atoms in the primitive cell, and didn't keep that symmetry.", "Against the structure on which the magnetic orders were first compared, the lowest one's relaxation shifts atoms by up to 0.06 Å.", "The crystal has moments on Ru, which has no U, and in our tests on such compounds the gap in r²SCAN+U was typically a third of HSE06's.", "The ground state leaves out spin–orbit coupling, which is strong on Ru, and can change or remove the moments, and with them the order and any gap."]}}